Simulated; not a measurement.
{"series": "Oxygen vacancies in amorphous In–Zn oxide (In:Zn = 1:1)", "what_changes": "the site, named by the metals about the O that was taken out", "about": "These values are gathered from the members' own records, and the series may have further members that aren't given here. A pair of members is compared in the methods that have both. The methods disagree on it if two put it in opposite orders, each by more than any stated margin, and it's otherwise too close to tell if one is within that margin. Signs are counted likewise. A percentage is null where the mean size is within the margin. Agreement between methods doesn't show that they're right.", "quantities": [{"quantity": "the level (+2/0) from the conduction edge, in eV", "methods_and_checks": ["Plane-wave PAW DFT, in periodic amorphous cells of about 72 metal atoms that a learned potential quenched and r²SCAN relaxed. r²SCAN found the structures, and the hybrids are single points there. DD-PBE0 has 1/ε∞ of exact exchange, and HISS is a double range-separated hybrid. \"HSE06, relaxed\" is no single point, but has each structure converged again in HSE06. At each charge DFT relaxed starting structures about the site, and for a full shell that stayed there a learned potential proposed more. The lowest form at the site was taken, which needn't be the lowest in the cell. Where hops were searched, it then settled, step by step, into any lower minimum that it reaches with its electrons kept, either over less than 0.2 eV or, if that minimum is no hop away, by a way no higher than its lowest hop. Values are for the settled form unless they say otherwise. A vacancy lies at that O site of the perfect film which is left over when all O are matched to those by the least movement, so it can move while trapped electrons stay on some of the same metals. An ionised one often settles at another site, and its main level then includes that move. Annealing, which wasn't done, would let an ionised one find lower sites and the glass close up further about it, and so raise its levels. A formation energy has the Fermi level at the conduction edge, counts O from ½O₂ and H from ½H₂ at rest, and has Kumagai and Oba's correction for a charge's images. A level (q/q′) is the Fermi level at which those charges tie. Levels are counted from the same method's conduction edge in the perfect cell, with its atoms at rest, so a negative one is in the gap and a positive one in the band. A site that has no such form, as one that traps nothing, has no value. From each method's conduction edge, 29 levels lay on average 0.57 eV higher in r²SCAN than in the RPA with G₀W₀'s edge, and 0.40 higher in HSE06 (19 and 14% of G₀W₀'s gap). DD-PBE0's and HISS's differed from the RPA's by 2 and 5% of it (root mean squares), though their gaps are 17% wider. In a larger sample r²SCAN's offset from the RPA was about 60% greater in Ga₂O₃ than in In-rich films, and HSE06's 35% (from seven and eight levels), so both probably understate a fall in levels with Ga. Shallow forms may ionise in a larger cell, and are commonest in films with little Ga. We found no measured thermodynamic level or formation energy of this defect in an amorphous film, so those and their trends with composition are unchecked. In crystalline ZnO, each method makes the vacancy deep, with no stable +1 charge, as is observed. Its filled level's depth there was 32% (1.0 eV) less than its absorption peak's energy in HSE06, which misses our bar of 0.8 eV, and 9 to 11% less in DD-PBE0 and HISS. With no bar set, 53 neutral vacancies' filled levels in amorphous InGaZnO₄ were compared with the mean optical depths of states in two sorts of transistor, which were put down to vacancies only by comparison with DFT. On average HSE06's were 17 and 31% too shallow, DD-PBE0's 36 and 13% too deep, and HISS's within 15%. HSE06's gap of amorphous InGaZnO₄ is 21% under measured ones, and DD-PBE0's and HISS's are 8 to 9% over."], "members": [{"member": "cell 1, site 74 (In2Zn)", "r²SCAN": 0.45, "HSE06": 0.3, "DD-PBE0": 0.01, "HISS": 0.06, "HSE06, relaxed": 0.29}, {"member": "cell 1, site 76 (In2Zn2)", "note": "Its trapped form is shallow in r²SCAN.", "r²SCAN": 0.79, "HSE06": 0.59, "DD-PBE0": 0.29, "HISS": 0.31, "HSE06, relaxed": 0.51}, {"member": "cell 1, site 87 (In2Zn)", "r²SCAN": 0.19, "HSE06": -0.08, "DD-PBE0": -0.38, "HISS": -0.47, "HSE06, relaxed": -0.12}, {"member": "cell 1, site 97 (In2Zn)", "r²SCAN": 0.65, "HSE06": 0.43, "DD-PBE0": 0.13, "HISS": 0.14, "HSE06, relaxed": 0.39}, {"member": "cell 2, site 108 (In3)", "r²SCAN": -0.06, "HSE06": -0.25, "DD-PBE0": -0.54, "HISS": -0.6, "HSE06, relaxed": -0.28}, {"member": "cell 2, site 135 (In4)", "note": "Its trapped form is shallow in r²SCAN.", "r²SCAN": 0.5, "HSE06": 0.34, "DD-PBE0": 0.06, "HISS": 0.13, "HSE06, relaxed": 0.28}, {"member": "cell 2, site 75 (In3Zn)", "r²SCAN": 0.58, "HSE06": 0.4, "DD-PBE0": 0.11, "HISS": 0.12, "HSE06, relaxed": 0.38}, {"member": "cell 2, site 93 (InZn3)", "r²SCAN": 0.38, "HSE06": 0.21, "DD-PBE0": -0.09, "HISS": -0.07, "HSE06, relaxed": 0.18}, {"member": "cell 3, site 123 (InZn3)", "r²SCAN": 0.6, "HSE06": 0.47, "DD-PBE0": 0.17, "HISS": 0.18, "HSE06, relaxed": 0.44}, {"member": "cell 3, site 139 (In3Zn)", "note": "In r²SCAN its lowest trapped form lost its electrons when relaxed further."}, {"member": "cell 3, site 153 (In3Zn)", "r²SCAN": 0.57, "HSE06": 0.4, "DD-PBE0": 0.11, "HISS": 0.04, "HSE06, relaxed": 0.36}, {"member": "cell 3, site 90 (InZn3)", "r²SCAN": 1.09, "HSE06": 0.95, "DD-PBE0": 0.66, "HISS": 0.74, "HSE06, relaxed": 0.91}, {"member": "cell 4, site 109 (In4)", "r²SCAN": 0.03, "HSE06": -0.2, "DD-PBE0": -0.49, "HISS": -0.54, "HSE06, relaxed": -0.22}, {"member": "cell 4, site 126 (In4)", "note": "It traps nothing in r²SCAN."}, {"member": "cell 4, site 139 (In2Zn3)", "r²SCAN": 0.2, "HSE06": 0.04, "DD-PBE0": -0.26, "HISS": -0.2, "HSE06, relaxed": 0.02}, {"member": "cell 4, site 161 (InZn3)", "note": "Its trapped form is shallow in r²SCAN.", "r²SCAN": 1.04, "HSE06": 0.91, "DD-PBE0": 0.62, "HISS": 0.69, "HSE06, relaxed": 0.9}, {"member": "cell 5, site 105 (InZn2)", "r²SCAN": 0.15, "HSE06": -0.09, "DD-PBE0": -0.39, "HISS": -0.52}, {"member": "cell 5, site 127 (InZn2)", "r²SCAN": 0.27, "HSE06": 0.19, "DD-PBE0": -0.11, "HISS": -0.1, "HSE06, relaxed": 0.16}, {"member": "cell 5, site 148 (In4)", "r²SCAN": 0.43, "HSE06": 0.21, "DD-PBE0": -0.09, "HISS": -0.15, "HSE06, relaxed": 0.18}, {"member": "cell 5, site 97 (In2Zn2)", "r²SCAN": 0.6, "HSE06": 0.39, "DD-PBE0": 0.09, "HISS": 0.03, "HSE06, relaxed": 0.33}, {"member": "cell 6, site 116 (In2Zn2)", "note": "Its trapped form is shallow in r²SCAN.", "r²SCAN": 0.83, "HSE06": 0.65, "DD-PBE0": 0.36, "HISS": 0.38, "HSE06, relaxed": 0.57}, {"member": "cell 6, site 132 (InZn3)", "note": "Its trapped form is shallow in r²SCAN.", "r²SCAN": 0.8, "HSE06": 0.64, "DD-PBE0": 0.34, "HISS": 0.34, "HSE06, relaxed": 0.61}, {"member": "cell 6, site 148 (In2Zn2)", "r²SCAN": 0.18, "HSE06": -0.06, "DD-PBE0": -0.36, "HISS": -0.43, "HSE06, relaxed": -0.09}, {"member": "cell 6, site 82 (In3)", "note": "Its defect led to a lower form of the cell. Its trapped form is shallow in r²SCAN.", "r²SCAN": 0.77, "HSE06": 0.71, "DD-PBE0": 0.42, "HISS": 0.58, "HSE06, relaxed": 0.67}, {"member": "cell 7, site 108 (In3)", "note": "It traps nothing in r²SCAN."}, {"member": "cell 7, site 131 (In3Zn)", "r²SCAN": 0.16, "HSE06": 0.01, "DD-PBE0": -0.29, "HISS": -0.31, "HSE06, relaxed": 0.0}, {"member": "cell 7, site 147 (InZn2)", "r²SCAN": -0.2, "HSE06": -0.41, "DD-PBE0": -0.71, "HISS": -0.86, "HSE06, relaxed": -0.45}, {"member": "cell 7, site 151 (InZn3)", "r²SCAN": 0.56, "HSE06": 0.45, "DD-PBE0": 0.15, "HISS": 0.21, "HSE06, relaxed": 0.4}], "agreement": {"margin": 0.05, "all methods": {"on_each_member's_sign": {"agree": 13, "disagree": 8, "too_close_to_tell": 4}, "on_each_pair's_order": {"agree": 253, "disagree": 4, "too_close_to_tell": 43}}, "HSE06 against r²SCAN": {"on_each_member's_sign": {"agree": 19, "disagree": 3, "too_close_to_tell": 3}, "on_each_pair's_order": {"agree": 261, "disagree": 1, "too_close_to_tell": 38}, "mean_difference": -0.174, "mean_absolute_difference_as_percent_of_the_mean_size": 36.1, "mean_absolute_difference_in_changes_between_members_as_percent_of_their_mean_size": 15.1}, "DD-PBE0 against r²SCAN": {"on_each_member's_sign": {"agree": 15, "disagree": 8, "too_close_to_tell": 2}, "on_each_pair's_order": {"agree": 259, "disagree": 1, "too_close_to_tell": 40}, "mean_difference": -0.47, "mean_absolute_difference_as_percent_of_the_mean_size": 97.3, "mean_absolute_difference_in_changes_between_members_as_percent_of_their_mean_size": 15.6}, "HISS against r²SCAN": {"on_each_member's_sign": {"agree": 14, "disagree": 8, "too_close_to_tell": 3}, "on_each_pair's_order": {"agree": 255, "disagree": 4, "too_close_to_tell": 41}, "mean_difference": -0.474, "mean_absolute_difference_as_percent_of_the_mean_size": 98.2, "mean_absolute_difference_in_changes_between_members_as_percent_of_their_mean_size": 35.0}, "HSE06, relaxed against r²SCAN": {"on_each_member's_sign": {"agree": 19, "disagree": 2, "too_close_to_tell": 3}, "on_each_pair's_order": {"agree": 241, "disagree": 1, "too_close_to_tell": 34}, "mean_difference": -0.208, "mean_absolute_difference_as_percent_of_the_mean_size": 41.8, "mean_absolute_difference_in_changes_between_members_as_percent_of_their_mean_size": 16.8}}}, {"quantity": "the level (+2/0) from the conduction edge once each charge has made the most downhill of its lowest few hops, if any, in eV", "methods_and_checks": ["Plane-wave PAW DFT, in periodic amorphous cells of about 72 metal atoms that a learned potential quenched and r²SCAN relaxed. r²SCAN found the structures, and the hybrids are single points there. DD-PBE0 has 1/ε∞ of exact exchange, and HISS is a double range-separated hybrid. \"HSE06, relaxed\" is no single point, but has each structure converged again in HSE06. At each charge DFT relaxed starting structures about the site, and for a full shell that stayed there a learned potential proposed more. The lowest form at the site was taken, which needn't be the lowest in the cell. Where hops were searched, it then settled, step by step, into any lower minimum that it reaches with its electrons kept, either over less than 0.2 eV or, if that minimum is no hop away, by a way no higher than its lowest hop. Values are for the settled form unless they say otherwise. A vacancy lies at that O site of the perfect film which is left over when all O are matched to those by the least movement, so it can move while trapped electrons stay on some of the same metals. An ionised one often settles at another site, and its main level then includes that move. Annealing, which wasn't done, would let an ionised one find lower sites and the glass close up further about it, and so raise its levels. A formation energy has the Fermi level at the conduction edge, counts O from ½O₂ and H from ½H₂ at rest, and has Kumagai and Oba's correction for a charge's images. A level (q/q′) is the Fermi level at which those charges tie. Levels are counted from the same method's conduction edge in the perfect cell, with its atoms at rest, so a negative one is in the gap and a positive one in the band. A site that has no such form, as one that traps nothing, has no value. From each method's conduction edge, 29 levels lay on average 0.57 eV higher in r²SCAN than in the RPA with G₀W₀'s edge, and 0.40 higher in HSE06 (19 and 14% of G₀W₀'s gap). DD-PBE0's and HISS's differed from the RPA's by 2 and 5% of it (root mean squares), though their gaps are 17% wider. In a larger sample r²SCAN's offset from the RPA was about 60% greater in Ga₂O₃ than in In-rich films, and HSE06's 35% (from seven and eight levels), so both probably understate a fall in levels with Ga. Shallow forms may ionise in a larger cell, and are commonest in films with little Ga. We found no measured thermodynamic level or formation energy of this defect in an amorphous film, so those and their trends with composition are unchecked. In crystalline ZnO, each method makes the vacancy deep, with no stable +1 charge, as is observed. Its filled level's depth there was 32% (1.0 eV) less than its absorption peak's energy in HSE06, which misses our bar of 0.8 eV, and 9 to 11% less in DD-PBE0 and HISS. With no bar set, 53 neutral vacancies' filled levels in amorphous InGaZnO₄ were compared with the mean optical depths of states in two sorts of transistor, which were put down to vacancies only by comparison with DFT. On average HSE06's were 17 and 31% too shallow, DD-PBE0's 36 and 13% too deep, and HISS's within 15%. HSE06's gap of amorphous InGaZnO₄ is 21% under measured ones, and DD-PBE0's and HISS's are 8 to 9% over."], "members": [{"member": "cell 1, site 74 (In2Zn)", "r²SCAN": 0.4, "HSE06": 0.25, "DD-PBE0": -0.04, "HISS": 0.0, "HSE06, relaxed": 0.22}, {"member": "cell 1, site 76 (In2Zn2)", "note": "Its trapped form is shallow in r²SCAN.", "r²SCAN": 0.6, "HSE06": 0.36, "DD-PBE0": 0.06, "HISS": 0.0, "HSE06, relaxed": 0.32}, {"member": "cell 1, site 87 (In2Zn)", "r²SCAN": 0.22, "HSE06": 0.04, "DD-PBE0": -0.25, "HISS": -0.2, "HSE06, relaxed": 0.02}, {"member": "cell 1, site 97 (In2Zn)", "r²SCAN": 0.65, "HSE06": 0.43, "DD-PBE0": 0.13, "HISS": 0.14, "HSE06, relaxed": 0.39}, {"member": "cell 2, site 108 (In3)", "r²SCAN": 0.08, "HSE06": -0.16, "DD-PBE0": -0.46, "HISS": -0.54, "HSE06, relaxed": -0.2}, {"member": "cell 2, site 135 (In4)", "note": "Its trapped form is shallow in r²SCAN.", "r²SCAN": 0.5, "HSE06": 0.34, "DD-PBE0": 0.06, "HISS": 0.13, "HSE06, relaxed": 0.28}, {"member": "cell 2, site 75 (In3Zn)", "r²SCAN": 0.64, "HSE06": 0.4, "DD-PBE0": 0.1, "HISS": 0.02, "HSE06, relaxed": 0.39}, {"member": "cell 2, site 93 (InZn3)", "r²SCAN": 0.54, "HSE06": 0.42, "DD-PBE0": 0.12, "HISS": 0.22, "HSE06, relaxed": 0.38}, {"member": "cell 3, site 123 (InZn3)", "r²SCAN": 1.23, "HSE06": 1.21, "DD-PBE0": 0.91, "HISS": 1.06, "HSE06, relaxed": 1.19}, {"member": "cell 3, site 153 (In3Zn)", "r²SCAN": 0.47, "HSE06": 0.31, "DD-PBE0": 0.02, "HISS": 0.0}, {"member": "cell 3, site 90 (InZn3)", "r²SCAN": 1.09, "HSE06": 0.95, "DD-PBE0": 0.66, "HISS": 0.74, "HSE06, relaxed": 0.91}, {"member": "cell 4, site 109 (In4)", "r²SCAN": 0.72, "HSE06": 0.45, "DD-PBE0": 0.16, "HISS": 0.07, "HSE06, relaxed": 0.43}, {"member": "cell 4, site 139 (In2Zn3)", "r²SCAN": 0.51, "HSE06": 0.34, "DD-PBE0": 0.05, "HISS": 0.06, "HSE06, relaxed": 0.32}, {"member": "cell 4, site 161 (InZn3)", "note": "Its trapped form is shallow in r²SCAN.", "r²SCAN": 1.04, "HSE06": 0.91, "DD-PBE0": 0.62, "HISS": 0.69, "HSE06, relaxed": 0.9}, {"member": "cell 5, site 105 (InZn2)", "r²SCAN": 0.25, "HSE06": 0.09, "DD-PBE0": -0.21, "HISS": -0.25}, {"member": "cell 5, site 127 (InZn2)", "r²SCAN": 0.27, "HSE06": 0.19, "DD-PBE0": -0.11, "HISS": -0.1, "HSE06, relaxed": 0.16}, {"member": "cell 5, site 148 (In4)", "r²SCAN": 0.51, "HSE06": 0.29, "DD-PBE0": 0.0, "HISS": 0.01, "HSE06, relaxed": 0.26}, {"member": "cell 5, site 97 (In2Zn2)", "r²SCAN": 0.89, "HSE06": 0.76, "DD-PBE0": 0.46, "HISS": 0.5, "HSE06, relaxed": 0.73}, {"member": "cell 6, site 116 (In2Zn2)", "note": "Its trapped form is shallow in r²SCAN.", "r²SCAN": 0.83, "HSE06": 0.65, "DD-PBE0": 0.36, "HISS": 0.38, "HSE06, relaxed": 0.57}, {"member": "cell 6, site 132 (InZn3)", "note": "Its trapped form is shallow in r²SCAN.", "r²SCAN": 0.8, "HSE06": 0.64, "DD-PBE0": 0.34, "HISS": 0.34, "HSE06, relaxed": 0.61}, {"member": "cell 6, site 148 (In2Zn2)", "r²SCAN": 0.49, "HSE06": 0.27, "DD-PBE0": -0.03, "HISS": -0.12, "HSE06, relaxed": 0.24}, {"member": "cell 6, site 82 (In3)", "note": "Its defect led to a lower form of the cell. Its trapped form is shallow in r²SCAN.", "r²SCAN": 0.74, "HSE06": 0.65, "DD-PBE0": 0.36, "HISS": 0.5}, {"member": "cell 7, site 131 (In3Zn)", "r²SCAN": 0.67, "HSE06": 0.51, "DD-PBE0": 0.22, "HISS": 0.26}, {"member": "cell 7, site 147 (InZn2)", "r²SCAN": 0.42, "HSE06": 0.27, "DD-PBE0": -0.02, "HISS": -0.02}, {"member": "cell 7, site 151 (InZn3)", "r²SCAN": 1.03, "HSE06": 0.92, "DD-PBE0": 0.62, "HISS": 0.65, "HSE06, relaxed": 0.89}]}, {"quantity": "the level (+2/0) from the conduction edge with both charges at the chosen site, before any settling elsewhere, in eV", "methods_and_checks": ["Plane-wave PAW DFT, in periodic amorphous cells of about 72 metal atoms that a learned potential quenched and r²SCAN relaxed. r²SCAN found the structures, and the hybrids are single points there. DD-PBE0 has 1/ε∞ of exact exchange, and HISS is a double range-separated hybrid. \"HSE06, relaxed\" is no single point, but has each structure converged again in HSE06. At each charge DFT relaxed starting structures about the site, and for a full shell that stayed there a learned potential proposed more. The lowest form at the site was taken, which needn't be the lowest in the cell. Where hops were searched, it then settled, step by step, into any lower minimum that it reaches with its electrons kept, either over less than 0.2 eV or, if that minimum is no hop away, by a way no higher than its lowest hop. Values are for the settled form unless they say otherwise. A vacancy lies at that O site of the perfect film which is left over when all O are matched to those by the least movement, so it can move while trapped electrons stay on some of the same metals. An ionised one often settles at another site, and its main level then includes that move. Annealing, which wasn't done, would let an ionised one find lower sites and the glass close up further about it, and so raise its levels. A formation energy has the Fermi level at the conduction edge, counts O from ½O₂ and H from ½H₂ at rest, and has Kumagai and Oba's correction for a charge's images. A level (q/q′) is the Fermi level at which those charges tie. Levels are counted from the same method's conduction edge in the perfect cell, with its atoms at rest, so a negative one is in the gap and a positive one in the band. A site that has no such form, as one that traps nothing, has no value. From each method's conduction edge, 29 levels lay on average 0.57 eV higher in r²SCAN than in the RPA with G₀W₀'s edge, and 0.40 higher in HSE06 (19 and 14% of G₀W₀'s gap). DD-PBE0's and HISS's differed from the RPA's by 2 and 5% of it (root mean squares), though their gaps are 17% wider. In a larger sample r²SCAN's offset from the RPA was about 60% greater in Ga₂O₃ than in In-rich films, and HSE06's 35% (from seven and eight levels), so both probably understate a fall in levels with Ga. Shallow forms may ionise in a larger cell, and are commonest in films with little Ga. We found no measured thermodynamic level or formation energy of this defect in an amorphous film, so those and their trends with composition are unchecked. In crystalline ZnO, each method makes the vacancy deep, with no stable +1 charge, as is observed. Its filled level's depth there was 32% (1.0 eV) less than its absorption peak's energy in HSE06, which misses our bar of 0.8 eV, and 9 to 11% less in DD-PBE0 and HISS. With no bar set, 53 neutral vacancies' filled levels in amorphous InGaZnO₄ were compared with the mean optical depths of states in two sorts of transistor, which were put down to vacancies only by comparison with DFT. On average HSE06's were 17 and 31% too shallow, DD-PBE0's 36 and 13% too deep, and HISS's within 15%. HSE06's gap of amorphous InGaZnO₄ is 21% under measured ones, and DD-PBE0's and HISS's are 8 to 9% over."], "members": [{"member": "cell 1, site 74 (In2Zn)", "r²SCAN": 0.22, "HSE06": 0.12, "DD-PBE0": -0.18, "HISS": -0.1, "HSE06, relaxed": 0.09}, {"member": "cell 1, site 76 (In2Zn2)", "note": "Its trapped form is shallow in r²SCAN.", "r²SCAN": 0.44, "HSE06": 0.21, "DD-PBE0": -0.08, "HISS": -0.11}, {"member": "cell 1, site 87 (In2Zn)", "r²SCAN": 0.19, "HSE06": -0.08, "DD-PBE0": -0.38, "HISS": -0.47, "HSE06, relaxed": -0.12}, {"member": "cell 1, site 97 (In2Zn)", "r²SCAN": 0.25, "HSE06": 0.03, "DD-PBE0": -0.27, "HISS": -0.29, "HSE06, relaxed": -0.01}, {"member": "cell 2, site 108 (In3)", "r²SCAN": -0.06, "HSE06": -0.25, "DD-PBE0": -0.54, "HISS": -0.6, "HSE06, relaxed": -0.28}, {"member": "cell 2, site 135 (In4)", "note": "Its trapped form is shallow in r²SCAN.", "r²SCAN": 0.48, "HSE06": 0.32, "DD-PBE0": 0.04, "HISS": 0.14, "HSE06, relaxed": 0.26}, {"member": "cell 2, site 75 (In3Zn)", "r²SCAN": 0.58, "HSE06": 0.4, "DD-PBE0": 0.11, "HISS": 0.12, "HSE06, relaxed": 0.38}, {"member": "cell 2, site 93 (InZn3)", "r²SCAN": 0.38, "HSE06": 0.21, "DD-PBE0": -0.09, "HISS": -0.07, "HSE06, relaxed": 0.18}, {"member": "cell 3, site 123 (InZn3)", "r²SCAN": 0.6, "HSE06": 0.47, "DD-PBE0": 0.17, "HISS": 0.18, "HSE06, relaxed": 0.44}, {"member": "cell 3, site 153 (In3Zn)", "HSE06": 0.06, "DD-PBE0": -0.24, "HISS": -0.25, "HSE06, relaxed": 0.02}, {"member": "cell 3, site 90 (InZn3)", "r²SCAN": 0.8, "HSE06": 0.57, "DD-PBE0": 0.28, "HISS": 0.25, "HSE06, relaxed": 0.55}, {"member": "cell 4, site 109 (In4)", "r²SCAN": 0.03, "HSE06": -0.2, "DD-PBE0": -0.49, "HISS": -0.54, "HSE06, relaxed": -0.22}, {"member": "cell 4, site 139 (In2Zn3)", "r²SCAN": 0.0, "HSE06": -0.2, "DD-PBE0": -0.5, "HISS": -0.52}, {"member": "cell 4, site 161 (InZn3)", "note": "Its trapped form is shallow in r²SCAN.", "r²SCAN": 0.55, "HSE06": 0.42, "DD-PBE0": 0.13, "HISS": 0.21, "HSE06, relaxed": 0.39}, {"member": "cell 5, site 105 (InZn2)", "r²SCAN": 0.15, "HSE06": -0.09, "DD-PBE0": -0.39, "HISS": -0.52}, {"member": "cell 5, site 127 (InZn2)", "r²SCAN": 0.27, "HSE06": 0.19, "DD-PBE0": -0.11, "HISS": -0.1, "HSE06, relaxed": 0.16}, {"member": "cell 5, site 148 (In4)", "r²SCAN": 0.43, "HSE06": 0.21, "DD-PBE0": -0.09, "HISS": -0.15, "HSE06, relaxed": 0.18}, {"member": "cell 5, site 97 (In2Zn2)", "r²SCAN": 0.6, "HSE06": 0.39, "DD-PBE0": 0.09, "HISS": 0.03, "HSE06, relaxed": 0.33}, {"member": "cell 6, site 116 (In2Zn2)", "note": "Its trapped form is shallow in r²SCAN.", "r²SCAN": 0.83, "HSE06": 0.65, "DD-PBE0": 0.36, "HISS": 0.38, "HSE06, relaxed": 0.57}, {"member": "cell 6, site 132 (InZn3)", "note": "Its trapped form is shallow in r²SCAN.", "HSE06": 0.05, "DD-PBE0": -0.25, "HISS": -0.31, "HSE06, relaxed": 0.01}, {"member": "cell 6, site 148 (In2Zn2)", "r²SCAN": 0.18, "HSE06": -0.06, "DD-PBE0": -0.36, "HISS": -0.43, "HSE06, relaxed": -0.09}, {"member": "cell 6, site 82 (In3)", "note": "Its defect led to a lower form of the cell. Its trapped form is shallow in r²SCAN.", "r²SCAN": 0.37, "HSE06": 0.21, "DD-PBE0": -0.07, "HISS": -0.07, "HSE06, relaxed": 0.18}, {"member": "cell 7, site 131 (In3Zn)", "r²SCAN": 0.16, "HSE06": 0.01, "DD-PBE0": -0.29, "HISS": -0.31, "HSE06, relaxed": 0.0}, {"member": "cell 7, site 147 (InZn2)", "r²SCAN": -0.2, "HSE06": -0.41, "DD-PBE0": -0.71, "HISS": -0.86, "HSE06, relaxed": -0.45}, {"member": "cell 7, site 151 (InZn3)", "r²SCAN": 0.2, "HSE06": -0.02, "DD-PBE0": -0.31, "HISS": -0.37, "HSE06, relaxed": -0.04}]}, {"quantity": "the formation energy at charge +2, in eV", "methods_and_checks": ["Plane-wave PAW DFT, in periodic amorphous cells of about 72 metal atoms that a learned potential quenched and r²SCAN relaxed. r²SCAN found the structures, and the hybrids are single points there. DD-PBE0 has 1/ε∞ of exact exchange, and HISS is a double range-separated hybrid. \"HSE06, relaxed\" is no single point, but has each structure converged again in HSE06. At each charge DFT relaxed starting structures about the site, and for a full shell that stayed there a learned potential proposed more. The lowest form at the site was taken, which needn't be the lowest in the cell. Where hops were searched, it then settled, step by step, into any lower minimum that it reaches with its electrons kept, either over less than 0.2 eV or, if that minimum is no hop away, by a way no higher than its lowest hop. Values are for the settled form unless they say otherwise. A vacancy lies at that O site of the perfect film which is left over when all O are matched to those by the least movement, so it can move while trapped electrons stay on some of the same metals. An ionised one often settles at another site, and its main level then includes that move. Annealing, which wasn't done, would let an ionised one find lower sites and the glass close up further about it, and so raise its levels. A formation energy has the Fermi level at the conduction edge, counts O from ½O₂ and H from ½H₂ at rest, and has Kumagai and Oba's correction for a charge's images. A level (q/q′) is the Fermi level at which those charges tie. Levels are counted from the same method's conduction edge in the perfect cell, with its atoms at rest, so a negative one is in the gap and a positive one in the band. A site that has no such form, as one that traps nothing, has no value. From each method's conduction edge, 29 levels lay on average 0.57 eV higher in r²SCAN than in the RPA with G₀W₀'s edge, and 0.40 higher in HSE06 (19 and 14% of G₀W₀'s gap). DD-PBE0's and HISS's differed from the RPA's by 2 and 5% of it (root mean squares), though their gaps are 17% wider. In a larger sample r²SCAN's offset from the RPA was about 60% greater in Ga₂O₃ than in In-rich films, and HSE06's 35% (from seven and eight levels), so both probably understate a fall in levels with Ga. Shallow forms may ionise in a larger cell, and are commonest in films with little Ga. We found no measured thermodynamic level or formation energy of this defect in an amorphous film, so those and their trends with composition are unchecked. In crystalline ZnO, each method makes the vacancy deep, with no stable +1 charge, as is observed. Its filled level's depth there was 32% (1.0 eV) less than its absorption peak's energy in HSE06, which misses our bar of 0.8 eV, and 9 to 11% less in DD-PBE0 and HISS. With no bar set, 53 neutral vacancies' filled levels in amorphous InGaZnO₄ were compared with the mean optical depths of states in two sorts of transistor, which were put down to vacancies only by comparison with DFT. On average HSE06's were 17 and 31% too shallow, DD-PBE0's 36 and 13% too deep, and HISS's within 15%. HSE06's gap of amorphous InGaZnO₄ is 21% under measured ones, and DD-PBE0's and HISS's are 8 to 9% over."], "members": [{"member": "cell 1, site 74 (In2Zn)", "r²SCAN": 2.27, "HSE06": 2.43, "DD-PBE0": 3.03, "HISS": 3.4, "HSE06, relaxed": 2.48}, {"member": "cell 1, site 76 (In2Zn2)", "r²SCAN": 2.15, "HSE06": 2.37, "DD-PBE0": 2.97, "HISS": 3.49, "HSE06, relaxed": 2.45}, {"member": "cell 1, site 87 (In2Zn)", "r²SCAN": 2.57, "HSE06": 2.89, "DD-PBE0": 3.5, "HISS": 4.11, "HSE06, relaxed": 2.97}, {"member": "cell 1, site 97 (In2Zn)", "note": "Its own metals are In2Zn2.", "r²SCAN": 2.13, "HSE06": 2.2, "DD-PBE0": 2.81, "HISS": 3.14, "HSE06, relaxed": 2.29}, {"member": "cell 2, site 108 (In3)", "r²SCAN": 2.41, "HSE06": 2.48, "DD-PBE0": 3.08, "HISS": 3.45, "HSE06, relaxed": 2.55}, {"member": "cell 2, site 135 (In4)", "note": "Its own metals are In3Zn.", "r²SCAN": 2.45, "HSE06": 2.6, "DD-PBE0": 3.21, "HISS": 3.68, "HSE06, relaxed": 2.69}, {"member": "cell 2, site 75 (In3Zn)", "r²SCAN": 2.42, "HSE06": 2.44, "DD-PBE0": 3.05, "HISS": 3.35, "HSE06, relaxed": 2.48}, {"member": "cell 2, site 93 (InZn3)", "r²SCAN": 2.35, "HSE06": 2.45, "DD-PBE0": 3.06, "HISS": 3.44, "HSE06, relaxed": 2.53}, {"member": "cell 3, site 123 (InZn3)", "r²SCAN": 2.68, "HSE06": 2.8, "DD-PBE0": 3.4, "HISS": 3.85, "HSE06, relaxed": 2.85}, {"member": "cell 3, site 139 (In3Zn)", "note": "Its own metals are In3Zn2.", "r²SCAN": 1.35, "HSE06": 1.32, "DD-PBE0": 1.93, "HISS": 2.19, "HSE06, relaxed": 1.42}, {"member": "cell 3, site 153 (In3Zn)", "r²SCAN": 2.0, "HSE06": 2.04, "DD-PBE0": 2.64, "HISS": 3.04, "HSE06, relaxed": 2.12}, {"member": "cell 3, site 90 (InZn3)", "note": "Its own metals are In4.", "r²SCAN": 1.21, "HSE06": 1.17, "DD-PBE0": 1.77, "HISS": 1.99, "HSE06, relaxed": 1.26}, {"member": "cell 4, site 109 (In4)", "r²SCAN": 3.25, "HSE06": 3.47, "DD-PBE0": 4.08, "HISS": 4.62, "HSE06, relaxed": 3.53}, {"member": "cell 4, site 126 (In4)", "r²SCAN": 2.25, "HSE06": 2.41, "DD-PBE0": 3.01, "HISS": 3.57}, {"member": "cell 4, site 139 (In2Zn3)", "note": "Its own metals are InZn3.", "r²SCAN": 3.18, "HSE06": 3.25, "DD-PBE0": 3.85, "HISS": 4.15, "HSE06, relaxed": 3.29}, {"member": "cell 4, site 161 (InZn3)", "note": "Its own metals are In3Zn.", "r²SCAN": 1.33, "HSE06": 1.33, "DD-PBE0": 1.93, "HISS": 2.27, "HSE06, relaxed": 1.31}, {"member": "cell 5, site 105 (InZn2)", "r²SCAN": 2.43, "HSE06": 2.7, "DD-PBE0": 3.31, "HISS": 3.9, "HSE06, relaxed": 2.76}, {"member": "cell 5, site 127 (InZn2)", "r²SCAN": 2.46, "HSE06": 2.47, "DD-PBE0": 3.08, "HISS": 3.53, "HSE06, relaxed": 2.56}, {"member": "cell 5, site 148 (In4)", "r²SCAN": 2.7, "HSE06": 2.84, "DD-PBE0": 3.45, "HISS": 4.03, "HSE06, relaxed": 2.91}, {"member": "cell 5, site 97 (In2Zn2)", "r²SCAN": 2.25, "HSE06": 2.45, "DD-PBE0": 3.06, "HISS": 3.69, "HSE06, relaxed": 2.55}, {"member": "cell 6, site 116 (In2Zn2)", "r²SCAN": 1.65, "HSE06": 1.89, "DD-PBE0": 2.5, "HISS": 3.14, "HSE06, relaxed": 1.98}, {"member": "cell 6, site 132 (InZn3)", "note": "Its own metals are In2Zn2.", "r²SCAN": 2.36, "HSE06": 2.48, "DD-PBE0": 3.09, "HISS": 3.51, "HSE06, relaxed": 2.55}, {"member": "cell 6, site 148 (In2Zn2)", "r²SCAN": 3.14, "HSE06": 3.38, "DD-PBE0": 3.99, "HISS": 4.58, "HSE06, relaxed": 3.43}, {"member": "cell 6, site 82 (In3)", "note": "Its own metals are In4. Its defect led to a lower form of the cell.", "r²SCAN": 2.07, "HSE06": 2.15, "DD-PBE0": 2.76, "HISS": 3.13, "HSE06, relaxed": 2.2}, {"member": "cell 7, site 108 (In3)", "note": "Its own metals are In4.", "r²SCAN": 1.82, "HSE06": 1.9, "DD-PBE0": 2.51, "HISS": 2.91, "HSE06, relaxed": 1.92}, {"member": "cell 7, site 131 (In3Zn)", "r²SCAN": 3.04, "HSE06": 3.13, "DD-PBE0": 3.74, "HISS": 4.29, "HSE06, relaxed": 3.15}, {"member": "cell 7, site 147 (InZn2)", "r²SCAN": 3.7, "HSE06": 3.96, "DD-PBE0": 4.56, "HISS": 5.25, "HSE06, relaxed": 4.02}, {"member": "cell 7, site 151 (InZn3)", "note": "Its own metals are In2Zn2.", "r²SCAN": 1.97, "HSE06": 2.02, "DD-PBE0": 2.63, "HISS": 2.97, "HSE06, relaxed": 2.09}], "agreement": {"margin": 0.05, "all methods": {"on_each_member's_sign": {"agree": 28, "disagree": 0}, "on_each_pair's_order": {"agree": 317, "disagree": 20, "too_close_to_tell": 41}}, "HSE06 against r²SCAN": {"on_each_member's_sign": {"agree": 28, "disagree": 0}, "on_each_pair's_order": {"agree": 336, "disagree": 1, "too_close_to_tell": 41}, "mean_difference": 0.123, "mean_absolute_difference_as_percent_of_the_mean_size": 5.4, "mean_absolute_difference_in_changes_between_members_as_percent_of_their_mean_size": 16.9}, "DD-PBE0 against r²SCAN": {"on_each_member's_sign": {"agree": 28, "disagree": 0}, "on_each_pair's_order": {"agree": 337, "disagree": 1, "too_close_to_tell": 40}, "mean_difference": 0.729, "mean_absolute_difference_as_percent_of_the_mean_size": 31.1, "mean_absolute_difference_in_changes_between_members_as_percent_of_their_mean_size": 17.0}, "HISS against r²SCAN": {"on_each_member's_sign": {"agree": 28, "disagree": 0}, "on_each_pair's_order": {"agree": 322, "disagree": 19, "too_close_to_tell": 37}, "mean_difference": 1.18, "mean_absolute_difference_as_percent_of_the_mean_size": 50.4, "mean_absolute_difference_in_changes_between_members_as_percent_of_their_mean_size": 38.3}, "HSE06, relaxed against r²SCAN": {"on_each_member's_sign": {"agree": 27, "disagree": 0}, "on_each_pair's_order": {"agree": 315, "disagree": 5, "too_close_to_tell": 31}, "mean_difference": 0.185, "mean_absolute_difference_as_percent_of_the_mean_size": 8.0, "mean_absolute_difference_in_changes_between_members_as_percent_of_their_mean_size": 17.9}}}, {"quantity": "the formation energy at charge 0, in eV", "methods_and_checks": ["Plane-wave PAW DFT, in periodic amorphous cells of about 72 metal atoms that a learned potential quenched and r²SCAN relaxed. r²SCAN found the structures, and the hybrids are single points there. DD-PBE0 has 1/ε∞ of exact exchange, and HISS is a double range-separated hybrid. \"HSE06, relaxed\" is no single point, but has each structure converged again in HSE06. At each charge DFT relaxed starting structures about the site, and for a full shell that stayed there a learned potential proposed more. The lowest form at the site was taken, which needn't be the lowest in the cell. Where hops were searched, it then settled, step by step, into any lower minimum that it reaches with its electrons kept, either over less than 0.2 eV or, if that minimum is no hop away, by a way no higher than its lowest hop. Values are for the settled form unless they say otherwise. A vacancy lies at that O site of the perfect film which is left over when all O are matched to those by the least movement, so it can move while trapped electrons stay on some of the same metals. An ionised one often settles at another site, and its main level then includes that move. Annealing, which wasn't done, would let an ionised one find lower sites and the glass close up further about it, and so raise its levels. A formation energy has the Fermi level at the conduction edge, counts O from ½O₂ and H from ½H₂ at rest, and has Kumagai and Oba's correction for a charge's images. A level (q/q′) is the Fermi level at which those charges tie. Levels are counted from the same method's conduction edge in the perfect cell, with its atoms at rest, so a negative one is in the gap and a positive one in the band. A site that has no such form, as one that traps nothing, has no value. From each method's conduction edge, 29 levels lay on average 0.57 eV higher in r²SCAN than in the RPA with G₀W₀'s edge, and 0.40 higher in HSE06 (19 and 14% of G₀W₀'s gap). DD-PBE0's and HISS's differed from the RPA's by 2 and 5% of it (root mean squares), though their gaps are 17% wider. In a larger sample r²SCAN's offset from the RPA was about 60% greater in Ga₂O₃ than in In-rich films, and HSE06's 35% (from seven and eight levels), so both probably understate a fall in levels with Ga. Shallow forms may ionise in a larger cell, and are commonest in films with little Ga. We found no measured thermodynamic level or formation energy of this defect in an amorphous film, so those and their trends with composition are unchecked. In crystalline ZnO, each method makes the vacancy deep, with no stable +1 charge, as is observed. Its filled level's depth there was 32% (1.0 eV) less than its absorption peak's energy in HSE06, which misses our bar of 0.8 eV, and 9 to 11% less in DD-PBE0 and HISS. With no bar set, 53 neutral vacancies' filled levels in amorphous InGaZnO₄ were compared with the mean optical depths of states in two sorts of transistor, which were put down to vacancies only by comparison with DFT. On average HSE06's were 17 and 31% too shallow, DD-PBE0's 36 and 13% too deep, and HISS's within 15%. HSE06's gap of amorphous InGaZnO₄ is 21% under measured ones, and DD-PBE0's and HISS's are 8 to 9% over."], "members": [{"member": "cell 1, site 74 (In2Zn)", "r²SCAN": 3.18, "HSE06": 3.04, "DD-PBE0": 3.05, "HISS": 3.52, "HSE06, relaxed": 3.05}, {"member": "cell 1, site 76 (In2Zn2)", "note": "Its trapped form is shallow in r²SCAN.", "r²SCAN": 3.74, "HSE06": 3.54, "DD-PBE0": 3.56, "HISS": 4.11, "HSE06, relaxed": 3.47}, {"member": "cell 1, site 87 (In2Zn)", "r²SCAN": 2.95, "HSE06": 2.72, "DD-PBE0": 2.74, "HISS": 3.18, "HSE06, relaxed": 2.73}, {"member": "cell 1, site 97 (In2Zn)", "r²SCAN": 3.44, "HSE06": 3.06, "DD-PBE0": 3.08, "HISS": 3.42, "HSE06, relaxed": 3.07}, {"member": "cell 2, site 108 (In3)", "r²SCAN": 2.3, "HSE06": 1.98, "DD-PBE0": 1.99, "HISS": 2.26, "HSE06, relaxed": 1.99}, {"member": "cell 2, site 135 (In4)", "note": "Its trapped form is shallow in r²SCAN.", "r²SCAN": 3.44, "HSE06": 3.28, "DD-PBE0": 3.33, "HISS": 3.95, "HSE06, relaxed": 3.25}, {"member": "cell 2, site 75 (In3Zn)", "r²SCAN": 3.57, "HSE06": 3.24, "DD-PBE0": 3.26, "HISS": 3.59, "HSE06, relaxed": 3.24}, {"member": "cell 2, site 93 (InZn3)", "r²SCAN": 3.1, "HSE06": 2.88, "DD-PBE0": 2.89, "HISS": 3.3, "HSE06, relaxed": 2.88}, {"member": "cell 3, site 123 (InZn3)", "r²SCAN": 3.88, "HSE06": 3.74, "DD-PBE0": 3.75, "HISS": 4.21, "HSE06, relaxed": 3.73}, {"member": "cell 3, site 153 (In3Zn)", "r²SCAN": 3.14, "HSE06": 2.83, "DD-PBE0": 2.85, "HISS": 3.12, "HSE06, relaxed": 2.83}, {"member": "cell 3, site 90 (InZn3)", "r²SCAN": 3.39, "HSE06": 3.07, "DD-PBE0": 3.09, "HISS": 3.48, "HSE06, relaxed": 3.08}, {"member": "cell 4, site 109 (In4)", "r²SCAN": 3.31, "HSE06": 3.08, "DD-PBE0": 3.09, "HISS": 3.55, "HSE06, relaxed": 3.08}, {"member": "cell 4, site 139 (In2Zn3)", "r²SCAN": 3.58, "HSE06": 3.33, "DD-PBE0": 3.34, "HISS": 3.75, "HSE06, relaxed": 3.32}, {"member": "cell 4, site 161 (InZn3)", "note": "Its trapped form is shallow in r²SCAN.", "r²SCAN": 3.4, "HSE06": 3.15, "DD-PBE0": 3.17, "HISS": 3.65, "HSE06, relaxed": 3.12}, {"member": "cell 5, site 105 (InZn2)", "r²SCAN": 2.72, "HSE06": 2.53, "DD-PBE0": 2.53, "HISS": 2.86}, {"member": "cell 5, site 127 (InZn2)", "r²SCAN": 3.0, "HSE06": 2.85, "DD-PBE0": 2.86, "HISS": 3.34, "HSE06, relaxed": 2.87}, {"member": "cell 5, site 148 (In4)", "r²SCAN": 3.56, "HSE06": 3.26, "DD-PBE0": 3.27, "HISS": 3.72, "HSE06, relaxed": 3.27}, {"member": "cell 5, site 97 (In2Zn2)", "r²SCAN": 3.46, "HSE06": 3.22, "DD-PBE0": 3.25, "HISS": 3.76, "HSE06, relaxed": 3.22}, {"member": "cell 6, site 116 (In2Zn2)", "note": "Its trapped form is shallow in r²SCAN.", "r²SCAN": 3.31, "HSE06": 3.18, "DD-PBE0": 3.21, "HISS": 3.89, "HSE06, relaxed": 3.13}, {"member": "cell 6, site 132 (InZn3)", "note": "Its trapped form is shallow in r²SCAN.", "r²SCAN": 3.95, "HSE06": 3.76, "DD-PBE0": 3.78, "HISS": 4.19, "HSE06, relaxed": 3.76}, {"member": "cell 6, site 148 (In2Zn2)", "r²SCAN": 3.49, "HSE06": 3.25, "DD-PBE0": 3.27, "HISS": 3.71, "HSE06, relaxed": 3.25}, {"member": "cell 6, site 82 (In3)", "note": "Its defect led to a lower form of the cell. Its trapped form is shallow in r²SCAN.", "r²SCAN": 3.62, "HSE06": 3.57, "DD-PBE0": 3.61, "HISS": 4.3, "HSE06, relaxed": 3.54}, {"member": "cell 7, site 131 (In3Zn)", "r²SCAN": 3.36, "HSE06": 3.15, "DD-PBE0": 3.17, "HISS": 3.67, "HSE06, relaxed": 3.15}, {"member": "cell 7, site 147 (InZn2)", "r²SCAN": 3.31, "HSE06": 3.14, "DD-PBE0": 3.14, "HISS": 3.54, "HSE06, relaxed": 3.11}, {"member": "cell 7, site 151 (InZn3)", "r²SCAN": 3.1, "HSE06": 2.92, "DD-PBE0": 2.93, "HISS": 3.39, "HSE06, relaxed": 2.89}], "agreement": {"margin": 0.05, "all methods": {"on_each_member's_sign": {"agree": 25, "disagree": 0}, "on_each_pair's_order": {"agree": 228, "disagree": 26, "too_close_to_tell": 46}}, "HSE06 against r²SCAN": {"on_each_member's_sign": {"agree": 25, "disagree": 0}, "on_each_pair's_order": {"agree": 247, "disagree": 5, "too_close_to_tell": 48}, "mean_difference": -0.221, "mean_absolute_difference_as_percent_of_the_mean_size": 6.6, "mean_absolute_difference_in_changes_between_members_as_percent_of_their_mean_size": 22.4}, "DD-PBE0 against r²SCAN": {"on_each_member's_sign": {"agree": 25, "disagree": 0}, "on_each_pair's_order": {"agree": 246, "disagree": 6, "too_close_to_tell": 48}, "mean_difference": -0.204, "mean_absolute_difference_as_percent_of_the_mean_size": 6.1, "mean_absolute_difference_in_changes_between_members_as_percent_of_their_mean_size": 23.0}, "HISS against r²SCAN": {"on_each_member's_sign": {"agree": 25, "disagree": 0}, "on_each_pair's_order": {"agree": 230, "disagree": 26, "too_close_to_tell": 44}, "mean_difference": 0.246, "mean_absolute_difference_as_percent_of_the_mean_size": 7.6, "mean_absolute_difference_in_changes_between_members_as_percent_of_their_mean_size": 50.4}, "HSE06, relaxed against r²SCAN": {"on_each_member's_sign": {"agree": 24, "disagree": 0}, "on_each_pair's_order": {"agree": 223, "disagree": 3, "too_close_to_tell": 50}, "mean_difference": -0.231, "mean_absolute_difference_as_percent_of_the_mean_size": 6.9, "mean_absolute_difference_in_changes_between_members_as_percent_of_their_mean_size": 22.2}}}, {"quantity": "the barrier of the lowest hop found at charge +2 (the vacancy moves), in eV", "methods_and_checks": ["Plane-wave PAW DFT, in periodic amorphous cells of about 72 metal atoms that a learned potential quenched and r²SCAN relaxed. r²SCAN found the structures, and the hybrids are single points there. DD-PBE0 has 1/ε∞ of exact exchange, and HISS is a double range-separated hybrid. \"HSE06, relaxed\" is no single point, but has each structure converged again in HSE06. At each charge DFT relaxed starting structures about the site, and for a full shell that stayed there a learned potential proposed more. The lowest form at the site was taken, which needn't be the lowest in the cell. Where hops were searched, it then settled, step by step, into any lower minimum that it reaches with its electrons kept, either over less than 0.2 eV or, if that minimum is no hop away, by a way no higher than its lowest hop. Values are for the settled form unless they say otherwise. A vacancy lies at that O site of the perfect film which is left over when all O are matched to those by the least movement, so it can move while trapped electrons stay on some of the same metals. An ionised one often settles at another site, and its main level then includes that move. Annealing, which wasn't done, would let an ionised one find lower sites and the glass close up further about it, and so raise its levels. A hop moves an O or H by over 1.5 Å to another site, or changes what an H is bonded to. It keeps any trapped electrons at every minimum and saddle on its way, and in r²SCAN has a barrier back of at least 0.15 eV. Its barrier is r²SCAN's highest saddle over the start, with no zero-point energy or correction for images. Where it has several, those within 0.1 eV of that one were tested too, and some lower ones, as where its prefactor is large. Its rate adds the waiting time over any of them that lengthens the wait by a quarter or more in some method. An untested one may still be the slowest. A rate is along that one way, and counts no time in any minimum but the start. A hop's end may fall further. A single hop may be undone, so these aren't the activation energies of diffusion. A hop is a site's lowest of its sort in r²SCAN, even where the defect would sooner ionise. A site has no value where none of that sort was converged, and may have none where its search suggests a lower one, so those that have one needn't be typical. Nor has it one in a method in which the hop is shallow, with a filled level at its start or a counted saddle over the conduction edge or within 0.3 eV of it. Against the RPA at the same structures, 36 barriers of defects with H were on average 12% lower in r²SCAN, and 7 to 8% in HSE06 and DD-PBE0, while HISS's scattered by 12%. For 24 of bare vacancies, the root mean square difference was 5% in HSE06 and DD-PBE0, 10% in r²SCAN and 14% in HISS. Converged again in cells eight times as large, in r²SCAN at the lower cutoff, 61 barriers moved by 0.10 eV (root mean square; 12% of their mean), and most where the defect rearranges the film widely. Nine more had saddles whose filled level lay over r²SCAN's conduction edge or within 0.3 eV of it, and at least four of those ionised. Even with their electrons kept at the defect, the nine fell by 25% on average (17% in HSE06 at those structures), and two by over 75%. We found no measured barrier or rate that is known to be this defect's, so these values are unchecked. Models of films' anneals and transistors' drift that were built on like calculations have missed their tests against measurements."], "members": [{"member": "cell 1, site 74 (In2Zn)", "r²SCAN": 0.27, "HSE06": 0.33, "DD-PBE0": 0.33, "HISS": 0.46, "HSE06, relaxed": 0.35}, {"member": "cell 1, site 76 (In2Zn2)", "r²SCAN": 0.85, "HSE06": 0.86, "DD-PBE0": 0.87, "HISS": 0.94, "HSE06, relaxed": 0.86}, {"member": "cell 1, site 87 (In2Zn)", "r²SCAN": 0.36, "HSE06": 0.21, "DD-PBE0": 0.21, "HISS": 0.05, "HSE06, relaxed": 0.21}, {"member": "cell 1, site 97 (In2Zn)", "note": "Its own metals are In2Zn2.", "r²SCAN": 0.45, "HSE06": 0.52, "DD-PBE0": 0.52, "HISS": 0.57, "HSE06, relaxed": 0.52}, {"member": "cell 2, site 108 (In3)", "r²SCAN": 0.63, "HSE06": 0.74, "DD-PBE0": 0.74, "HISS": 0.85, "HSE06, relaxed": 0.72}, {"member": "cell 2, site 135 (In4)", "note": "Its own metals are In3Zn.", "r²SCAN": 0.39, "HSE06": 0.45, "DD-PBE0": 0.45, "HISS": 0.45, "HSE06, relaxed": 0.44}, {"member": "cell 2, site 75 (In3Zn)", "r²SCAN": 0.31, "HSE06": 0.33, "DD-PBE0": 0.33, "HISS": 0.38, "HSE06, relaxed": 0.33}, {"member": "cell 2, site 93 (InZn3)", "r²SCAN": 0.29, "HSE06": 0.28, "DD-PBE0": 0.28, "HSE06, relaxed": 0.27}, {"member": "cell 3, site 123 (InZn3)", "HSE06": 0.22, "DD-PBE0": 0.22, "HISS": 0.27, "HSE06, relaxed": 0.24}, {"member": "cell 3, site 139 (In3Zn)", "note": "Its own metals are In3Zn2.", "r²SCAN": 0.91, "HSE06": 0.95, "DD-PBE0": 0.95, "HISS": 0.97, "HSE06, relaxed": 0.94}, {"member": "cell 3, site 153 (In3Zn)", "r²SCAN": 0.72, "HSE06": 0.66, "DD-PBE0": 0.67, "HISS": 0.56, "HSE06, relaxed": 0.65}, {"member": "cell 3, site 90 (InZn3)", "note": "Its own metals are In4.", "r²SCAN": 0.53, "HSE06": 0.6, "DD-PBE0": 0.6, "HISS": 0.6, "HSE06, relaxed": 0.6}, {"member": "cell 4, site 109 (In4)", "r²SCAN": 0.42, "HSE06": 0.44, "DD-PBE0": 0.44, "HISS": 0.52, "HSE06, relaxed": 0.45}, {"member": "cell 4, site 126 (In4)", "r²SCAN": 0.3, "HSE06": 0.3, "DD-PBE0": 0.3, "HISS": 0.34}, {"member": "cell 4, site 161 (InZn3)", "note": "Its own metals are In3Zn.", "r²SCAN": 0.69, "HSE06": 0.85, "DD-PBE0": 0.86, "HISS": 1.01, "HSE06, relaxed": 0.88}, {"member": "cell 5, site 105 (InZn2)", "r²SCAN": 0.37, "DD-PBE0": 0.24, "HISS": 0.07}, {"member": "cell 5, site 127 (InZn2)", "r²SCAN": 0.94, "HSE06": 1.2, "DD-PBE0": 1.19, "HISS": 1.4, "HSE06, relaxed": 1.2}, {"member": "cell 5, site 148 (In4)", "r²SCAN": 0.61, "HSE06": 0.71, "DD-PBE0": 0.71, "HISS": 0.79, "HSE06, relaxed": 0.68}, {"member": "cell 6, site 116 (In2Zn2)", "r²SCAN": 1.18, "HSE06": 1.21, "DD-PBE0": 1.21, "HISS": 1.19}, {"member": "cell 6, site 132 (InZn3)", "note": "Its own metals are In2Zn2.", "r²SCAN": 0.48, "HSE06": 0.47, "DD-PBE0": 0.47, "HISS": 0.4, "HSE06, relaxed": 0.48}, {"member": "cell 6, site 148 (In2Zn2)", "r²SCAN": 0.26, "HSE06": 0.14, "DD-PBE0": 0.15, "HISS": 0.0, "HSE06, relaxed": 0.15}, {"member": "cell 6, site 82 (In3)", "note": "Its own metals are In4. Its defect led to a lower form of the cell.", "r²SCAN": 0.59, "HSE06": 0.91, "DD-PBE0": 0.9, "HISS": 1.26, "HSE06, relaxed": 0.89}, {"member": "cell 7, site 108 (In3)", "note": "Its own metals are In4.", "r²SCAN": 0.47, "HSE06": 0.47, "DD-PBE0": 0.47, "HISS": 0.51, "HSE06, relaxed": 0.47}, {"member": "cell 7, site 131 (In3Zn)", "r²SCAN": 0.36, "HSE06": 0.39, "DD-PBE0": 0.39, "HISS": 0.45, "HSE06, relaxed": 0.39}, {"member": "cell 7, site 147 (InZn2)", "r²SCAN": 0.36, "HSE06": 0.36, "DD-PBE0": 0.36, "HISS": 0.36, "HSE06, relaxed": 0.38}, {"member": "cell 7, site 151 (InZn3)", "note": "Its own metals are In2Zn2.", "r²SCAN": 0.54, "HSE06": 0.62, "DD-PBE0": 0.62, "HISS": 0.72, "HSE06, relaxed": 0.56}]}, {"quantity": "the barrier of the lowest hop found at charge 0 (the vacancy moves), in eV", "methods_and_checks": ["Plane-wave PAW DFT, in periodic amorphous cells of about 72 metal atoms that a learned potential quenched and r²SCAN relaxed. r²SCAN found the structures, and the hybrids are single points there. DD-PBE0 has 1/ε∞ of exact exchange, and HISS is a double range-separated hybrid. \"HSE06, relaxed\" is no single point, but has each structure converged again in HSE06. At each charge DFT relaxed starting structures about the site, and for a full shell that stayed there a learned potential proposed more. The lowest form at the site was taken, which needn't be the lowest in the cell. Where hops were searched, it then settled, step by step, into any lower minimum that it reaches with its electrons kept, either over less than 0.2 eV or, if that minimum is no hop away, by a way no higher than its lowest hop. Values are for the settled form unless they say otherwise. A vacancy lies at that O site of the perfect film which is left over when all O are matched to those by the least movement, so it can move while trapped electrons stay on some of the same metals. An ionised one often settles at another site, and its main level then includes that move. Annealing, which wasn't done, would let an ionised one find lower sites and the glass close up further about it, and so raise its levels. A hop moves an O or H by over 1.5 Å to another site, or changes what an H is bonded to. It keeps any trapped electrons at every minimum and saddle on its way, and in r²SCAN has a barrier back of at least 0.15 eV. Its barrier is r²SCAN's highest saddle over the start, with no zero-point energy or correction for images. Where it has several, those within 0.1 eV of that one were tested too, and some lower ones, as where its prefactor is large. Its rate adds the waiting time over any of them that lengthens the wait by a quarter or more in some method. An untested one may still be the slowest. A rate is along that one way, and counts no time in any minimum but the start. A hop's end may fall further. A single hop may be undone, so these aren't the activation energies of diffusion. A hop is a site's lowest of its sort in r²SCAN, even where the defect would sooner ionise. A site has no value where none of that sort was converged, and may have none where its search suggests a lower one, so those that have one needn't be typical. Nor has it one in a method in which the hop is shallow, with a filled level at its start or a counted saddle over the conduction edge or within 0.3 eV of it. Against the RPA at the same structures, 36 barriers of defects with H were on average 12% lower in r²SCAN, and 7 to 8% in HSE06 and DD-PBE0, while HISS's scattered by 12%. For 24 of bare vacancies, the root mean square difference was 5% in HSE06 and DD-PBE0, 10% in r²SCAN and 14% in HISS. Converged again in cells eight times as large, in r²SCAN at the lower cutoff, 61 barriers moved by 0.10 eV (root mean square; 12% of their mean), and most where the defect rearranges the film widely. Nine more had saddles whose filled level lay over r²SCAN's conduction edge or within 0.3 eV of it, and at least four of those ionised. Even with their electrons kept at the defect, the nine fell by 25% on average (17% in HSE06 at those structures), and two by over 75%. We found no measured barrier or rate that is known to be this defect's, so these values are unchecked. Models of films' anneals and transistors' drift that were built on like calculations have missed their tests against measurements."], "members": [{"member": "cell 1, site 74 (In2Zn)", "note": "In r²SCAN it would probably ionise first.", "DD-PBE0": 1.43}, {"member": "cell 1, site 76 (In2Zn2)", "note": "In r²SCAN it would probably ionise first.", "DD-PBE0": 1.85, "HISS": 2.14}, {"member": "cell 1, site 97 (In2Zn)", "note": "In r²SCAN it would probably ionise first.", "HSE06": 1.95, "DD-PBE0": 1.96, "HISS": 2.11, "HSE06, relaxed": 1.94}, {"member": "cell 2, site 108 (In3)", "note": "In r²SCAN it would probably ionise first.", "HSE06": 2.18, "DD-PBE0": 2.24, "HISS": 2.73, "HSE06, relaxed": 2.16}, {"member": "cell 3, site 153 (In3Zn)", "note": "In r²SCAN it would probably ionise first.", "DD-PBE0": 1.25}, {"member": "cell 4, site 109 (In4)", "note": "In r²SCAN it would probably ionise first.", "r²SCAN": 2.87, "HSE06": 2.66, "DD-PBE0": 2.68, "HISS": 2.49}, {"member": "cell 4, site 139 (In2Zn3)", "note": "In r²SCAN it would probably ionise first.", "DD-PBE0": 1.67, "HISS": 1.91, "HSE06, relaxed": 1.63}, {"member": "cell 5, site 105 (InZn2)", "note": "In r²SCAN it would probably ionise first.", "HSE06": 1.5, "DD-PBE0": 1.51, "HISS": 1.74}, {"member": "cell 6, site 82 (In3)", "note": "Its defect led to a lower form of the cell. In r²SCAN it would probably ionise first.", "DD-PBE0": 1.53, "HISS": 1.67, "HSE06, relaxed": 1.49}, {"member": "cell 7, site 151 (InZn3)", "note": "In r²SCAN it would probably ionise first.", "HSE06": 1.66, "DD-PBE0": 1.67, "HISS": 1.77, "HSE06, relaxed": 1.65}], "agreement": {"margin": 0.05, "all methods": {"on_each_member's_sign": {"agree": 8, "disagree": 0}, "on_each_pair's_order": {"agree": 23, "disagree": 1, "too_close_to_tell": 4}}, "HISS against DD-PBE0": {"on_each_member's_sign": {"agree": 8, "disagree": 0}, "on_each_pair's_order": {"agree": 23, "disagree": 1, "too_close_to_tell": 4}, "mean_difference": 0.181, "mean_absolute_difference_as_percent_of_the_mean_size": 12.1, "mean_absolute_difference_in_changes_between_members_as_percent_of_their_mean_size": 47.6}, "HSE06 against DD-PBE0": {"on_each_member's_sign": {"agree": 5, "disagree": 0}, "on_each_pair's_order": {"agree": 10, "disagree": 0}, "mean_difference": -0.022, "mean_absolute_difference_as_percent_of_the_mean_size": 1.1, "mean_absolute_difference_in_changes_between_members_as_percent_of_their_mean_size": 3.8}, "HSE06, relaxed against DD-PBE0": {"on_each_member's_sign": {"agree": 5, "disagree": 0}, "on_each_pair's_order": {"agree": 9, "disagree": 0, "too_close_to_tell": 1}, "mean_difference": -0.04, "mean_absolute_difference_as_percent_of_the_mean_size": 2.2, "mean_absolute_difference_in_changes_between_members_as_percent_of_their_mean_size": 8.2}}}]}